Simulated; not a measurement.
{"formula": "Sc2HfAg", "space_group": "P4/mmm", "property": "Bader charges", "method": {"name": "r²SCAN, with Bader's analysis of the density", "program": "our DFT code", "known_error": "In our tests on over 100 crystals, our DFT code's and VASP's mean charges of an element differed by 0.01 e in the median, and by about 0.3 e at most, in perchlorates, where our DFT code's match a calculation with all the electrons."}, "notes": ["A Bader charge is not an oxidation state: in a salt it's usually smaller, and in an alloy it also counts how the atoms share the space.", "Our own script averages the atoms' charges, and gives any maximum of the density on a bond between two like atoms of a non-metal or metalloid to those atoms.", "Electrons between the atoms, as in an electride, count as an atom's unless the density has a maximum there.", "The values leave out spin–orbit coupling."], "structure": {"cell": {"a": 3.211, "c": 8.351}, "sites": [["Sc", "2g", 0, 0, 0.2658], ["Hf", "1c", 0.5, 0.5, 0], ["Ag", "1d", 0.5, 0.5, 0.5]], "relaxed_in": "r²SCAN", "starting_structure": "a calculated one from the Alexandria database"}, "values": {"mean_charges_e": {"Sc": 1.28, "Hf": -1.17, "Ag": -1.38}, "mean_basin_volumes_Å3": {"Sc": 13.4, "Hf": 31.9, "Ag": 27.4}}, "ground_state": {"method": "r²SCAN", "program": "our DFT code", "energy_above_hull_meV_per_atom": 46, "magnetic_order": "none"}, "run_times": {"this_property": ["Our DFT code, r²SCAN single point with Bader charges (4 atoms, 2,420 k-points): 18 s on 4 vCPUs (AMD EPYC)."]}}